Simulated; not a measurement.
{"material": "amorphous Sn₀.₈Al₀.₂O₁.₉ on 4H-SiC", "family": "amorphous insulators on GaN and silicon carbide", "design": {"channel": "4H-SiC", "host": "Sn", "guest": "Al", "share": 0.2, "nitrogen": 0}, "what": "one periodic stack of amorphous Sn₀.₈Al₀.₂O₁.₉ and 4H-SiC(0001), with two interfaces", "formula": "Al8Sn32C120H24O88Si120", "method": "Quenched from the melt with the learned potential PET-MAD, and partly relaxed in r²SCAN with the channel's inner planes held. The barriers use this stack's line-up, HSE06 edges for the channel, and dielectric-dependent PBE0 edges for the vibrating glass. The channel is two mirrored halves, whose backs are capped with hydrogen and face each other across a gap.", "check_against_measurements": {"summary": "Barriers for holes were compared with 18 photoemission values from three groups, mostly of simple oxides on GaN. A change of insulator within one group's values was 0.63 eV off, against 1.03 eV for predicting no change, but among the metal oxides alone it was hardly better than predicting no change. Barriers for electrons failed the same check (1.6 eV off, no better than no change), and oxynitrides, the interface's own dipole and the other properties are unchecked.", "properties": {"barrier for holes": {"bar": "missed, with an error in a change of 0.63 eV, where 0.5 was allowed and predicting no change gives 1.03", "least_change_taken_as_resolved": "0.65 eV"}}, "failed": {"barrier for electrons": "an error in a change of 1.63 eV, against a bar of 0.50 and 1.60 for predicting no change"}}, "known_limit": "Against 12 measured cases on GaN and SiC, ten of this method's conduction edges were within about 0.8 eV, as often high as low. MgO's was about 3 eV too low, and that of an oxide of Al and Ti 1.5 eV too high. So a change in the barrier for electrons between insulators was no better than predicting none.", "caveats": ["By our own rule, a cell is partly crystallised if its cations' strongest Bragg peak is over half a perfect crystal's. Glassy ones have 0.15 to 0.4 of it, and some lie between.", "The hybrid's gaps of these glasses can miss those of real films by about 2 eV either way. Silica's is 9.9 eV against a measured 8.9 (Afanas'ev and Stesmans, 2000), and MgO's barriers on GaN are 2.3 eV for holes and 0.1 for electrons, against a measured 1.2 and 2.8 (Supardan and colleagues, 2019)."], "quench_ps": 13.8, "partly_crystallised": false, "strongest_bragg_peak_of_the_cations": 0.388, "barriers_ev": {"electrons": -2.151, "holes": 2.468}, "r2scan_gap_at_one_k_point_ev": 0.959, "largest_force_left_ev_angstrom": 0.077, "structure_from_learned_potential": {"lattice_angstrom": [[9.228, 5.328, 0.0], [-9.228, 5.328, 0.0], [0.0, 0.0, 47.824]], "sites_fractional": [["Si", 0.0003, 0.5024, 0.5738], ["Si", 0.1643, 0.8309, 0.5737], ["Si", 0.0011, 0.9997, 0.5749], ["Si", 0.1633, 0.3317, 0.5736], ["Si", 0.3316, 0.6694, 0.5732], ["Si", 0.3325, 0.1692, 0.5747], ["Si", 0.4992, 0.4991, 0.5724], ["Si", 0.6619, 0.834, 0.5721], ["Si", 0.4995, 0.0015, 0.5734], ["Si", 0.6639, 0.3309, 0.5736], ["Si", 0.8322, 0.6709, 0.5731], ["Si", 0.8303, 0.1681, 0.5723], ["C", 0.1644, 0.6655, 0.5595], ["C", 0.332, 0.0011, 0.5611], ["C", 0.1657, 0.1663, 0.5605], ["C", 0.3319, 0.5003, 0.5607], ["C", 0.4974, 0.8352, 0.5593], ["C", 0.4993, 0.3331, 0.5598], ["C", 0.664, 0.6678, 0.5594], ["C", 0.833, 0.0005, 0.5608], ["C", 0.6643, 0.1666, 0.5592], ["C", 0.8316, 0.5004, 0.5611], ["C", 0.0001, 0.8349, 0.5599], ["C", 0.9982, 0.3346, 0.5599], ["Si", 0.166, 0.6663, 0.5205], ["Si", 0.333, 0.0003, 0.5212], ["Si", 0.1665, 0.1662, 0.5211], ["Si", 0.3329, 0.4999, 0.5209], ["Si", 0.4993, 0.8337, 0.5203], ["Si", 0.4997, 0.3329, 0.5206], ["Si", 0.6662, 0.6668, 0.5203], ["Si", 0.8337, 0.0001, 0.5209], ["Si", 0.666, 0.1666, 0.5203], ["Si", 0.8332, 0.5, 0.5211], ["Si", 0.0003, 0.834, 0.5208], ["Si", 0.9998, 0.3339, 0.5206], ["C", 0.1667, 0.5, 0.5073], ["C", 0.3333, 0.8333, 0.5073], ["C", 0.1667, 1.0, 0.5073], ["C", 0.3333, 0.3333, 0.5073], ["C", 0.5, 0.6667, 0.5073], ["C", 0.5, 0.1667, 0.5073], ["C", 0.6667, 0.5, 0.5073], ["C", 0.8333, 0.8333, 0.5073], ["C", 0.6667, 1.0, 0.5073], ["C", 0.8333, 0.3333, 0.5073], ["C", 0.0, 0.6667, 0.5073], ["C", 0.0, 0.1667, 0.5073], ["Si", 0.1667, 0.5, 0.4677], ["Si", 0.3333, 0.8333, 0.4677], ["Si", 0.1667, 1.0, 0.4677], ["Si", 0.3333, 0.3333, 0.4677], ["Si", 0.5, 0.6667, 0.4677], ["Si", 0.5, 0.1667, 0.4677], ["Si", 0.6667, 0.5, 0.4677], ["Si", 0.8333, 0.8333, 0.4677], ["Si", 0.6667, 1.0, 0.4677], ["Si", 0.8333, 0.3333, 0.4677], ["Si", 0.0, 0.6667, 0.4677], ["Si", 0.0, 0.1667, 0.4677], ["C", 0.1667, 0.6667, 0.4545], ["C", 0.3333, 0.0, 0.4545], ["C", 0.1667, 0.1667, 0.4545], ["C", 0.3333, 0.5, 0.4545], ["C", 0.5, 0.8333, 0.4545], ["C", 0.5, 0.3333, 0.4545], ["C", 0.6667, 0.6667, 0.4545], ["C", 0.8333, 0.0, 0.4545], ["C", 0.6667, 0.1667, 0.4545], ["C", 0.8333, 0.5, 0.4545], ["C", 0.0, 0.8333, 0.4545], ["C", 0.0, 0.3333, 0.4545], ["Si", 0.1667, 0.6667, 0.4151], ["Si", 0.3333, 0.0, 0.4151], ["Si", 0.1667, 0.1667, 0.4151], ["Si", 0.3333, 0.5, 0.4151], ["Si", 0.5, 0.8333, 0.4151], ["Si", 0.5, 0.3333, 0.4151], ["Si", 0.6667, 0.6667, 0.4151], ["Si", 0.8333, 0.0, 0.4151], ["Si", 0.6667, 0.1667, 0.4151], ["Si", 0.8333, 0.5, 0.4151], ["Si", 0.0, 0.8333, 0.4151], ["Si", 0.0, 0.3333, 0.4151], ["C", 1.0, 0.5, 0.402], ["C", 0.1667, 0.8333, 0.402], ["C", 0.0, 0.0, 0.402], ["C", 0.1667, 0.3333, 0.402], ["C", 0.3333, 0.6667, 0.402], ["C", 0.3333, 0.1667, 0.402], ["C", 0.5, 0.5, 0.402], ["C", 0.6667, 0.8333, 0.402], ["C", 0.5, 1.0, 0.402], ["C", 0.6667, 0.3333, 0.402], ["C", 0.8333, 0.6667, 0.402], ["C", 0.8333, 0.1667, 0.402], ["Si", 1.0, 0.5, 0.3624], ["Si", 0.1667, 0.8333, 0.3624], ["Si", 0.0, 0.0, 0.3624], ["Si", 0.1667, 0.3333, 0.3624], ["Si", 0.3333, 0.6667, 0.3624], ["Si", 0.3333, 0.1667, 0.3624], ["Si", 0.5, 0.5, 0.3624], ["Si", 0.6667, 0.8333, 0.3624], ["Si", 0.5, 1.0, 0.3624], ["Si", 0.6667, 0.3333, 0.3624], ["Si", 0.8333, 0.6667, 0.3624], ["Si", 0.8333, 0.1667, 0.3624], ["C", 0.1667, 0.6667, 0.3492], ["C", 0.3333, 0.0, 0.3492], ["C", 0.1667, 0.1667, 0.3492], ["C", 0.3333, 0.5, 0.3492], ["C", 0.5, 0.8333, 0.3492], ["C", 0.5, 0.3333, 0.3492], ["C", 0.6667, 0.6667, 0.3492], ["C", 0.8333, 0.0, 0.3492], ["C", 0.6667, 0.1667, 0.3492], ["C", 0.8333, 0.5, 0.3492], ["C", 0.0, 0.8333, 0.3492], ["C", 0.0, 0.3333, 0.3492], ["H", 0.1667, 0.6667, 0.3269], ["H", 0.3333, 0.0, 0.3269], ["H", 0.1667, 0.1667, 0.3269], ["H", 0.3333, 0.5, 0.3269], ["H", 0.5, 0.8333, 0.3269], ["H", 0.5, 0.3333, 0.3269], ["H", 0.6667, 0.6667, 0.3269], ["H", 0.8333, 0.0, 0.3269], ["H", 0.6667, 0.1667, 0.3269], ["H", 0.8333, 0.5, 0.3269], ["H", 0.0, 0.8333, 0.3269], ["H", 0.0, 0.3333, 0.3269], ["Si", 0.9996, 0.4995, 0.9981], ["Si", 0.1666, 0.8361, 0.9989], ["Si", 0.9992, 0.002, 0.0005], ["Si", 0.1684, 0.3383, 0.0008], ["Si", 0.3333, 0.6665, 0.9989], ["Si", 0.3338, 0.1696, 0.0006], ["Si", 0.4977, 0.5033, 0.0004], ["Si", 0.6661, 0.8386, 0.9991], ["Si", 0.4972, 0.0015, 0.9991], ["Si", 0.6643, 0.3375, 0.9999], ["Si", 0.8348, 0.6701, 0.9992], ["Si", 0.8335, 0.1715, 0.9997], ["C", 0.1657, 0.6686, 0.0119], ["C", 0.3318, 0.0019, 0.0131], ["C", 0.1661, 0.1688, 0.0131], ["C", 0.3329, 0.5021, 0.0142], ["C", 0.4987, 0.8355, 0.0127], ["C", 0.498, 0.3362, 0.0137], ["C", 0.6666, 0.67, 0.0124], ["C", 0.8336, 0.0037, 0.0131], ["C", 0.6654, 0.169, 0.0126], ["C", 0.8342, 0.5025, 0.0126], ["C", 0.001, 0.8363, 0.0131], ["C", 0.0003, 0.3355, 0.0132], ["Si", 0.1664, 0.667, 0.0517], ["Si", 0.333, 0.9999, 0.0524], ["Si", 0.1666, 0.167, 0.0527], ["Si", 0.3333, 0.5006, 0.0529], ["Si", 0.4996, 0.8336, 0.052], ["Si", 0.4997, 0.3339, 0.0527], ["Si", 0.6666, 0.6673, 0.0521], ["Si", 0.8332, 0.0006, 0.0524], ["Si", 0.6665, 0.1669, 0.0521], ["Si", 0.8338, 0.5005, 0.052], ["Si", 0.0003, 0.8336, 0.0524], ["Si", 0.9999, 0.3339, 0.0524], ["C", 0.1667, 0.5, 0.0657], ["C", 0.3333, 0.8333, 0.0657], ["C", 0.1667, 1.0, 0.0657], ["C", 0.3333, 0.3333, 0.0657], ["C", 0.5, 0.6667, 0.0657], ["C", 0.5, 0.1667, 0.0657], ["C", 0.6667, 0.5, 0.0657], ["C", 0.8333, 0.8333, 0.0657], ["C", 0.6667, 1.0, 0.0657], ["C", 0.8333, 0.3333, 0.0657], ["C", 0.0, 0.6667, 0.0657], ["C", 0.0, 0.1667, 0.0657], ["Si", 0.1667, 0.5, 0.1053], ["Si", 0.3333, 0.8333, 0.1053], ["Si", 0.1667, 1.0, 0.1053], ["Si", 0.3333, 0.3333, 0.1053], ["Si", 0.5, 0.6667, 0.1053], ["Si", 0.5, 0.1667, 0.1053], ["Si", 0.6667, 0.5, 0.1053], ["Si", 0.8333, 0.8333, 0.1053], ["Si", 0.6667, 1.0, 0.1053], ["Si", 0.8333, 0.3333, 0.1053], ["Si", 0.0, 0.6667, 0.1053], ["Si", 0.0, 0.1667, 0.1053], ["C", 0.1667, 0.6667, 0.1185], ["C", 0.3333, 0.0, 0.1185], ["C", 0.1667, 0.1667, 0.1185], ["C", 0.3333, 0.5, 0.1185], ["C", 0.5, 0.8333, 0.1185], ["C", 0.5, 0.3333, 0.1185], ["C", 0.6667, 0.6667, 0.1185], ["C", 0.8333, 0.0, 0.1185], ["C", 0.6667, 0.1667, 0.1185], ["C", 0.8333, 0.5, 0.1185], ["C", 0.0, 0.8333, 0.1185], ["C", 0.0, 0.3333, 0.1185], ["Si", 0.1667, 0.6667, 0.158], ["Si", 0.3333, 0.0, 0.158], ["Si", 0.1667, 0.1667, 0.158], ["Si", 0.3333, 0.5, 0.158], ["Si", 0.5, 0.8333, 0.158], ["Si", 0.5, 0.3333, 0.158], ["Si", 0.6667, 0.6667, 0.158], ["Si", 0.8333, 0.0, 0.158], ["Si", 0.6667, 0.1667, 0.158], ["Si", 0.8333, 0.5, 0.158], ["Si", 0.0, 0.8333, 0.158], ["Si", 0.0, 0.3333, 0.158], ["C", 1.0, 0.5, 0.171], ["C", 0.1667, 0.8333, 0.171], ["C", 0.0, 0.0, 0.171], ["C", 0.1667, 0.3333, 0.171], ["C", 0.3333, 0.6667, 0.171], ["C", 0.3333, 0.1667, 0.171], ["C", 0.5, 0.5, 0.171], ["C", 0.6667, 0.8333, 0.171], ["C", 0.5, 1.0, 0.171], ["C", 0.6667, 0.3333, 0.171], ["C", 0.8333, 0.6667, 0.171], ["C", 0.8333, 0.1667, 0.171], ["Si", 1.0, 0.5, 0.2106], ["Si", 0.1667, 0.8333, 0.2106], ["Si", 0.0, 0.0, 0.2106], ["Si", 0.1667, 0.3333, 0.2106], ["Si", 0.3333, 0.6667, 0.2106], ["Si", 0.3333, 0.1667, 0.2106], ["Si", 0.5, 0.5, 0.2106], ["Si", 0.6667, 0.8333, 0.2106], ["Si", 0.5, 1.0, 0.2106], ["Si", 0.6667, 0.3333, 0.2106], ["Si", 0.8333, 0.6667, 0.2106], ["Si", 0.8333, 0.1667, 0.2106], ["C", 0.1667, 0.6667, 0.2238], ["C", 0.3333, 0.0, 0.2238], ["C", 0.1667, 0.1667, 0.2238], ["C", 0.3333, 0.5, 0.2238], ["C", 0.5, 0.8333, 0.2238], ["C", 0.5, 0.3333, 0.2238], ["C", 0.6667, 0.6667, 0.2238], ["C", 0.8333, 0.0, 0.2238], ["C", 0.6667, 0.1667, 0.2238], ["C", 0.8333, 0.5, 0.2238], ["C", 0.0, 0.8333, 0.2238], ["C", 0.0, 0.3333, 0.2238], ["H", 0.1667, 0.6667, 0.2462], ["H", 0.3333, 0.0, 0.2462], ["H", 0.1667, 0.1667, 0.2462], ["H", 0.3333, 0.5, 0.2462], ["H", 0.5, 0.8333, 0.2462], ["H", 0.5, 0.3333, 0.2462], ["H", 0.6667, 0.6667, 0.2462], ["H", 0.8333, 0.0, 0.2462], ["H", 0.6667, 0.1667, 0.2462], ["H", 0.8333, 0.5, 0.2462], ["H", 0.0, 0.8333, 0.2462], ["H", 0.0, 0.3333, 0.2462], ["Sn", 0.5016, 0.8961, 0.8633], ["Al", 0.8846, 0.7291, 0.7842], ["O", 0.8324, 0.0126, 0.7178], ["O", 0.5697, 0.6175, 0.7027], ["O", 0.3078, 0.0856, 0.7764], ["O", 0.8023, 0.8165, 0.6607], ["O", 0.8945, 0.2793, 0.8853], ["O", 0.1037, 0.0471, 0.6892], ["O", 0.8077, 0.1662, 0.826], ["O", 0.6627, 0.0354, 0.9124], ["Sn", 0.8492, 0.8337, 0.8419], ["Sn", 0.5212, 0.3619, 0.9398], ["O", 0.4136, 0.3984, 0.7433], ["Sn", 0.1097, 0.0596, 0.7839], ["O", 0.8586, 0.7208, 0.7143], ["O", 0.1799, 0.7167, 0.7827], ["Sn", 0.3492, 0.9879, 0.9358], ["O", 0.3336, 0.6457, 0.9659], ["O", 0.5119, 0.4979, 0.6071], ["O", 0.9202, 0.0754, 0.78], ["O", 0.1424, 0.3824, 0.8468], ["Al", 0.305, 0.6723, 0.9016], ["O", 0.4529, 0.6497, 0.9158], ["O", 0.7735, 0.6733, 0.8714], ["O", 0.336, 0.3532, 0.9242], ["O", 0.9548, 0.2903, 0.7081], ["O", 0.1075, 0.1595, 0.7399], ["Sn", 0.4391, 0.2975, 0.778], ["O", 0.7076, 0.6778, 0.766], ["O", 0.6722, 0.8542, 0.9656], ["O", 0.3055, 0.795, 0.6589], ["Sn", 0.1211, 0.6808, 0.6386], ["O", 0.6728, 0.5198, 0.6505], ["O", 0.5561, 0.8298, 0.7726], ["O", 0.977, 0.39, 0.7661], ["O", 0.8449, 0.6826, 0.9657], ["O", 0.8269, 0.6836, 0.6064], ["Al", 0.3358, 0.5131, 0.9433], ["O", 0.4928, 0.6619, 0.6514], ["O", 0.542, 0.0932, 0.8651], ["O", 0.1617, 0.8217, 0.6071], ["Sn", 0.9843, 0.8155, 0.9375], ["O", 0.8248, 0.8578, 0.9194], ["O", 0.2468, 0.2671, 0.8004], ["O", 0.7257, 0.1515, 0.7677], ["O", 0.8199, 0.2751, 0.6547], ["Sn", 0.3744, 0.7895, 0.7929], ["O", 0.1313, 0.6166, 0.726], ["O", 0.3904, 0.619, 0.8053], ["Sn", 0.1649, 0.1763, 0.9402], ["O", 0.1524, 0.3263, 0.6072], ["O", 0.6423, 0.8252, 0.6065], ["O", 0.6492, 0.308, 0.6079], ["Sn", 0.6782, 0.2154, 0.894], ["O", 0.9677, 0.1403, 0.6562], ["O", 0.8036, 0.6415, 0.8189], ["O", 0.1804, 0.344, 0.9662], ["O", 0.6535, 0.5316, 0.9156], ["Sn", 0.6452, 0.4661, 0.8378], ["Sn", 0.0055, 0.9721, 0.6495], ["Al", 0.5764, 0.6778, 0.7903], ["O", 0.9968, 0.8849, 0.8094], ["O", 0.6255, 0.3144, 0.8092], ["Al", 0.8091, 0.5404, 0.8979], ["O", 0.4722, 0.4584, 0.8561], ["O", 0.3303, 0.6845, 0.6068], ["O", 0.7247, 0.4066, 0.8702], ["Sn", 0.6418, 0.7025, 0.8989], ["O", 0.8377, 0.1783, 0.9653], ["O", 0.0027, 0.0057, 0.9654], ["Sn", 0.7986, 0.1123, 0.6824], ["O", 0.1658, 0.0034, 0.9222], ["O", 0.9786, 0.5601, 0.6718], ["O", 0.8042, 0.3897, 0.9195], ["O", 0.5081, 0.9341, 0.8199], ["O", 0.3393, 0.184, 0.6086], ["O", 0.0021, 0.0016, 0.6087], ["O", 0.643, 0.002, 0.6522], ["Sn", 0.9694, 0.9347, 0.7211], ["Sn", 0.47, 0.8283, 0.6355], ["O", 0.5177, 0.4857, 0.8016], ["O", 0.9927, 0.1823, 0.9239], ["Sn", 0.6376, 0.5423, 0.7323], ["Al", 0.4293, 0.5341, 0.6792], ["Sn", 0.0973, 0.4905, 0.6946], ["O", 0.2641, 0.4459, 0.7005], ["O", 0.3896, 0.355, 0.6681], ["Sn", 0.7127, 0.0086, 0.798], ["O", 0.6559, 0.841, 0.8686], ["O", 0.3836, 0.1611, 0.7129], ["Sn", 0.775, 0.3565, 0.7796], ["O", 0.5397, 0.1949, 0.6548], ["O", 0.339, 0.8477, 0.9086], ["Sn", 0.9998, 0.3192, 0.6319], ["O", 0.0006, 0.4887, 0.9646], ["O", 0.7044, 0.8245, 0.8132], ["O", 0.3329, 0.173, 0.9656], ["O", 0.1836, 0.5068, 0.9188], ["Sn", 0.2712, 0.2607, 0.7101], ["O", 0.4859, 0.0015, 0.9654], ["O", 0.6576, 0.1219, 0.7082], ["O", 0.6258, 0.3611, 0.7545], ["Sn", 0.4921, 0.3301, 0.634], ["Sn", 0.7904, 0.0108, 0.9384], ["Sn", 0.9202, 0.1927, 0.7463], ["Sn", 0.5723, 0.2339, 0.6961], ["Sn", 0.9783, 0.3726, 0.9301], ["O", 0.1511, 0.4896, 0.654], ["Sn", 0.3237, 0.4357, 0.8279], ["O", 0.0274, 0.7966, 0.6556], ["O", 0.518, 0.0084, 0.6079], ["O", 0.0069, 0.5024, 0.6088], ["Sn", 0.8405, 0.6336, 0.6769], ["O", 0.0048, 0.8777, 0.7584], ["O", 0.9012, 0.5785, 0.7712], ["Al", 0.6639, 0.1626, 0.6309], ["O", 0.493, 0.1863, 0.9179], ["O", 0.9741, 0.0312, 0.857], ["O", 0.7073, 0.4466, 0.7028], ["O", 0.8219, 0.1812, 0.6064], ["Al", 0.0637, 0.5849, 0.7592], ["O", 0.6514, 0.344, 0.9666], ["O", 0.9756, 0.6809, 0.9092], ["O", 0.1671, 0.8485, 0.9641], ["Sn", 0.9582, 0.2063, 0.8541], ["O", 0.4833, 0.4979, 0.966], ["O", 0.3379, 0.6977, 0.8652], ["Sn", 0.6703, 0.6836, 0.63]]}, "structure_after_r2scan": {"lattice_angstrom": [[9.228, 5.328, 0.0], [-9.228, 5.328, 0.0], [0.0, 0.0, 47.824]], "sites_fractional": [["Si", 0.0005, 0.4979, 0.5736], ["Si", 0.1648, 0.8282, 0.5735], ["Si", 0.0013, 0.996, 0.574], ["Si", 0.164, 0.3278, 0.573], ["Si", 0.3305, 0.6648, 0.5729], ["Si", 0.3322, 0.1649, 0.5742], ["Si", 0.4996, 0.4951, 0.5724], ["Si", 0.6615, 0.8291, 0.572], ["Si", 0.4998, 0.9975, 0.5731], ["Si", 0.6647, 0.327, 0.5731], ["Si", 0.8331, 0.6675, 0.5729], ["Si", 0.8308, 0.1641, 0.5717], ["C", 0.1644, 0.6626, 0.5596], ["C", 0.3325, 0.9978, 0.5611], ["C", 0.1661, 0.1631, 0.5601], ["C", 0.3325, 0.4972, 0.5608], ["C", 0.4972, 0.831, 0.5595], ["C", 0.4995, 0.3297, 0.56], ["C", 0.6645, 0.6641, 0.5596], ["C", 0.8323, 0.9964, 0.5608], ["C", 0.6648, 0.1632, 0.5592], ["C", 0.8323, 0.4975, 0.5613], ["C", 0.0003, 0.8313, 0.5598], ["C", 0.9986, 0.3312, 0.5598], ["Si", 0.1659, 0.6657, 0.5204], ["Si", 0.333, 0.9997, 0.521], ["Si", 0.1666, 0.1656, 0.5207], ["Si", 0.3332, 0.4995, 0.5207], ["Si", 0.4992, 0.833, 0.5202], ["Si", 0.4997, 0.3324, 0.5205], ["Si", 0.6662, 0.6662, 0.5202], ["Si", 0.8334, 0.9992, 0.5207], ["Si", 0.666, 0.166, 0.5201], ["Si", 0.8333, 0.4995, 0.5209], ["Si", 0.0004, 0.8333, 0.5206], ["Si", 0.9999, 0.3334, 0.5204], ["C", 0.1667, 0.5, 0.5073], ["C", 0.3333, 0.8333, 0.5073], ["C", 0.1667, 1.0, 0.5073], ["C", 0.3333, 0.3333, 0.5073], ["C", 0.5, 0.6667, 0.5073], ["C", 0.5, 0.1667, 0.5073], ["C", 0.6667, 0.5, 0.5073], ["C", 0.8333, 0.8333, 0.5073], ["C", 0.6667, 1.0, 0.5073], ["C", 0.8333, 0.3333, 0.5073], ["C", 0.0, 0.6667, 0.5073], ["C", 0.0, 0.1667, 0.5073], ["Si", 0.1667, 0.5, 0.4677], ["Si", 0.3333, 0.8333, 0.4677], ["Si", 0.1667, 1.0, 0.4677], ["Si", 0.3333, 0.3333, 0.4677], ["Si", 0.5, 0.6667, 0.4677], ["Si", 0.5, 0.1667, 0.4677], ["Si", 0.6667, 0.5, 0.4677], ["Si", 0.8333, 0.8333, 0.4677], ["Si", 0.6667, 1.0, 0.4677], ["Si", 0.8333, 0.3333, 0.4677], ["Si", 0.0, 0.6667, 0.4677], ["Si", 0.0, 0.1667, 0.4677], ["C", 0.1667, 0.6667, 0.4545], ["C", 0.3333, 0.0, 0.4545], ["C", 0.1667, 0.1667, 0.4545], ["C", 0.3333, 0.5, 0.4545], ["C", 0.5, 0.8333, 0.4545], ["C", 0.5, 0.3333, 0.4545], ["C", 0.6667, 0.6667, 0.4545], ["C", 0.8333, 0.0, 0.4545], ["C", 0.6667, 0.1667, 0.4545], ["C", 0.8333, 0.5, 0.4545], ["C", 0.0, 0.8333, 0.4545], ["C", 0.0, 0.3333, 0.4545], ["Si", 0.1667, 0.6667, 0.4151], ["Si", 0.3333, 0.0, 0.4151], ["Si", 0.1667, 0.1667, 0.4151], ["Si", 0.3333, 0.5, 0.4151], ["Si", 0.5, 0.8333, 0.4151], ["Si", 0.5, 0.3333, 0.4151], ["Si", 0.6667, 0.6667, 0.4151], ["Si", 0.8333, 0.0, 0.4151], ["Si", 0.6667, 0.1667, 0.4151], ["Si", 0.8333, 0.5, 0.4151], ["Si", 0.0, 0.8333, 0.4151], ["Si", 0.0, 0.3333, 0.4151], ["C", 1.0, 0.5, 0.402], ["C", 0.1667, 0.8333, 0.402], ["C", 0.0, 0.0, 0.402], ["C", 0.1667, 0.3333, 0.402], ["C", 0.3333, 0.6667, 0.402], ["C", 0.3333, 0.1667, 0.402], ["C", 0.5, 0.5, 0.402], ["C", 0.6667, 0.8333, 0.402], ["C", 0.5, 1.0, 0.402], ["C", 0.6667, 0.3333, 0.402], ["C", 0.8333, 0.6667, 0.402], ["C", 0.8333, 0.1667, 0.402], ["Si", 1.0, 0.5, 0.3624], ["Si", 0.1667, 0.8333, 0.3624], ["Si", 0.0, 0.0, 0.3624], ["Si", 0.1667, 0.3333, 0.3624], ["Si", 0.3333, 0.6667, 0.3624], ["Si", 0.3333, 0.1667, 0.3624], ["Si", 0.5, 0.5, 0.3624], ["Si", 0.6667, 0.8333, 0.3624], ["Si", 0.5, 1.0, 0.3624], ["Si", 0.6667, 0.3333, 0.3624], ["Si", 0.8333, 0.6667, 0.3624], ["Si", 0.8333, 0.1667, 0.3624], ["C", 0.1667, 0.6667, 0.3492], ["C", 0.3333, 0.0, 0.3492], ["C", 0.1667, 0.1667, 0.3492], ["C", 0.3333, 0.5, 0.3492], ["C", 0.5, 0.8333, 0.3492], ["C", 0.5, 0.3333, 0.3492], ["C", 0.6667, 0.6667, 0.3492], ["C", 0.8333, 0.0, 0.3492], ["C", 0.6667, 0.1667, 0.3492], ["C", 0.8333, 0.5, 0.3492], ["C", 0.0, 0.8333, 0.3492], ["C", 0.0, 0.3333, 0.3492], ["H", 0.1667, 0.6667, 0.3269], ["H", 0.3333, 0.0, 0.3269], ["H", 0.1667, 0.1667, 0.3269], ["H", 0.3333, 0.5, 0.3269], ["H", 0.5, 0.8333, 0.3269], ["H", 0.5, 0.3333, 0.3269], ["H", 0.6667, 0.6667, 0.3269], ["H", 0.8333, 0.0, 0.3269], ["H", 0.6667, 0.1667, 0.3269], ["H", 0.8333, 0.5, 0.3269], ["H", 0.0, 0.8333, 0.3269], ["H", 0.0, 0.3333, 0.3269], ["Si", 0.0012, 0.5026, 0.9998], ["Si", 0.1681, 0.8358, 0.9996], ["Si", 0.0, 0.0019, 0.0007], ["Si", 0.1689, 0.3381, 0.0011], ["Si", 0.3355, 0.6662, 0.999], ["Si", 0.3354, 0.1689, 0.0009], ["Si", 0.4995, 0.5026, 0.0005], ["Si", 0.6674, 0.8382, 0.9993], ["Si", 0.4987, 0.001, 0.9994], ["Si", 0.6667, 0.3375, 0.9999], ["Si", 0.8355, 0.6701, 0.9994], ["Si", 0.8352, 0.1723, 0.0003], ["C", 0.1688, 0.6698, 0.0122], ["C", 0.3333, 0.0019, 0.0131], ["C", 0.1675, 0.1689, 0.0127], ["C", 0.3342, 0.5013, 0.014], ["C", 0.5001, 0.8351, 0.0126], ["C", 0.4999, 0.3358, 0.0134], ["C", 0.6675, 0.6697, 0.0122], ["C", 0.8349, 0.0041, 0.0129], ["C", 0.6669, 0.1691, 0.0124], ["C", 0.8346, 0.5029, 0.0129], ["C", 0.0018, 0.8364, 0.0129], ["C", 0.0017, 0.3364, 0.0133], ["Si", 0.1672, 0.6674, 0.0521], ["Si", 0.3332, 0.9999, 0.0526], ["Si", 0.1668, 0.167, 0.0527], ["Si", 0.3335, 0.5003, 0.0529], ["Si", 0.4998, 0.8334, 0.0522], ["Si", 0.4999, 0.3337, 0.0528], ["Si", 0.6666, 0.667, 0.0522], ["Si", 0.8333, 0.0006, 0.0525], ["Si", 0.6667, 0.1669, 0.0523], ["Si", 0.8335, 0.5005, 0.0523], ["Si", 0.0003, 0.8336, 0.0525], ["Si", 0.0002, 0.3339, 0.0527], ["C", 0.1667, 0.5, 0.0657], ["C", 0.3333, 0.8333, 0.0657], ["C", 0.1667, 1.0, 0.0657], ["C", 0.3333, 0.3333, 0.0657], ["C", 0.5, 0.6667, 0.0657], ["C", 0.5, 0.1667, 0.0657], ["C", 0.6667, 0.5, 0.0657], ["C", 0.8333, 0.8333, 0.0657], ["C", 0.6667, 1.0, 0.0657], ["C", 0.8333, 0.3333, 0.0657], ["C", 0.0, 0.6667, 0.0657], ["C", 0.0, 0.1667, 0.0657], ["Si", 0.1667, 0.5, 0.1053], ["Si", 0.3333, 0.8333, 0.1053], ["Si", 0.1667, 1.0, 0.1053], ["Si", 0.3333, 0.3333, 0.1053], ["Si", 0.5, 0.6667, 0.1053], ["Si", 0.5, 0.1667, 0.1053], ["Si", 0.6667, 0.5, 0.1053], ["Si", 0.8333, 0.8333, 0.1053], ["Si", 0.6667, 1.0, 0.1053], ["Si", 0.8333, 0.3333, 0.1053], ["Si", 0.0, 0.6667, 0.1053], ["Si", 0.0, 0.1667, 0.1053], ["C", 0.1667, 0.6667, 0.1185], ["C", 0.3333, 0.0, 0.1185], ["C", 0.1667, 0.1667, 0.1185], ["C", 0.3333, 0.5, 0.1185], ["C", 0.5, 0.8333, 0.1185], ["C", 0.5, 0.3333, 0.1185], ["C", 0.6667, 0.6667, 0.1185], ["C", 0.8333, 0.0, 0.1185], ["C", 0.6667, 0.1667, 0.1185], ["C", 0.8333, 0.5, 0.1185], ["C", 0.0, 0.8333, 0.1185], ["C", 0.0, 0.3333, 0.1185], ["Si", 0.1667, 0.6667, 0.158], ["Si", 0.3333, 0.0, 0.158], ["Si", 0.1667, 0.1667, 0.158], ["Si", 0.3333, 0.5, 0.158], ["Si", 0.5, 0.8333, 0.158], ["Si", 0.5, 0.3333, 0.158], ["Si", 0.6667, 0.6667, 0.158], ["Si", 0.8333, 0.0, 0.158], ["Si", 0.6667, 0.1667, 0.158], ["Si", 0.8333, 0.5, 0.158], ["Si", 0.0, 0.8333, 0.158], ["Si", 0.0, 0.3333, 0.158], ["C", 1.0, 0.5, 0.171], ["C", 0.1667, 0.8333, 0.171], ["C", 0.0, 0.0, 0.171], ["C", 0.1667, 0.3333, 0.171], ["C", 0.3333, 0.6667, 0.171], ["C", 0.3333, 0.1667, 0.171], ["C", 0.5, 0.5, 0.171], ["C", 0.6667, 0.8333, 0.171], ["C", 0.5, 1.0, 0.171], ["C", 0.6667, 0.3333, 0.171], ["C", 0.8333, 0.6667, 0.171], ["C", 0.8333, 0.1667, 0.171], ["Si", 1.0, 0.5, 0.2106], ["Si", 0.1667, 0.8333, 0.2106], ["Si", 0.0, 0.0, 0.2106], ["Si", 0.1667, 0.3333, 0.2106], ["Si", 0.3333, 0.6667, 0.2106], ["Si", 0.3333, 0.1667, 0.2106], ["Si", 0.5, 0.5, 0.2106], ["Si", 0.6667, 0.8333, 0.2106], ["Si", 0.5, 1.0, 0.2106], ["Si", 0.6667, 0.3333, 0.2106], ["Si", 0.8333, 0.6667, 0.2106], ["Si", 0.8333, 0.1667, 0.2106], ["C", 0.1667, 0.6667, 0.2238], ["C", 0.3333, 0.0, 0.2238], ["C", 0.1667, 0.1667, 0.2238], ["C", 0.3333, 0.5, 0.2238], ["C", 0.5, 0.8333, 0.2238], ["C", 0.5, 0.3333, 0.2238], ["C", 0.6667, 0.6667, 0.2238], ["C", 0.8333, 0.0, 0.2238], ["C", 0.6667, 0.1667, 0.2238], ["C", 0.8333, 0.5, 0.2238], ["C", 0.0, 0.8333, 0.2238], ["C", 0.0, 0.3333, 0.2238], ["H", 0.1667, 0.6667, 0.2462], ["H", 0.3333, 0.0, 0.2462], ["H", 0.1667, 0.1667, 0.2462], ["H", 0.3333, 0.5, 0.2462], ["H", 0.5, 0.8333, 0.2462], ["H", 0.5, 0.3333, 0.2462], ["H", 0.6667, 0.6667, 0.2462], ["H", 0.8333, 0.0, 0.2462], ["H", 0.6667, 0.1667, 0.2462], ["H", 0.8333, 0.5, 0.2462], ["H", 0.0, 0.8333, 0.2462], ["H", 0.0, 0.3333, 0.2462], ["Sn", 0.5086, 0.8808, 0.8611], ["Al", 0.8864, 0.6907, 0.7835], ["O", 0.8419, 0.986, 0.7161], ["O", 0.575, 0.5911, 0.7031], ["O", 0.3128, 0.048, 0.7753], ["O", 0.807, 0.8076, 0.6603], ["O", 0.8783, 0.2416, 0.8774], ["O", 0.1124, 0.0259, 0.6875], ["O", 0.8116, 0.1688, 0.8146], ["O", 0.6667, 0.0221, 0.9129], ["Sn", 0.8478, 0.8066, 0.8398], ["Sn", 0.5228, 0.3543, 0.94], ["O", 0.4223, 0.3659, 0.7421], ["Sn", 0.1132, 0.0215, 0.7825], ["O", 0.8662, 0.6945, 0.7127], ["O", 0.1833, 0.6809, 0.7826], ["Sn", 0.3526, 0.9845, 0.9364], ["O", 0.3389, 0.6446, 0.9659], ["O", 0.5139, 0.4908, 0.6073], ["O", 0.9249, 0.0416, 0.7778], ["O", 0.1389, 0.3637, 0.8386], ["Al", 0.3109, 0.6693, 0.9026], ["O", 0.4617, 0.645, 0.9156], ["O", 0.7833, 0.6657, 0.8718], ["O", 0.3393, 0.3481, 0.9241], ["O", 0.9596, 0.2659, 0.7069], ["O", 0.1167, 0.1312, 0.7383], ["Sn", 0.4464, 0.2604, 0.7757], ["O", 0.7138, 0.6439, 0.7649], ["O", 0.6764, 0.8536, 0.9656], ["O", 0.3091, 0.7816, 0.6585], ["Sn", 0.1303, 0.6706, 0.6366], ["O", 0.6741, 0.5072, 0.6503], ["O", 0.5557, 0.7929, 0.7699], ["O", 0.9836, 0.3533, 0.7657], ["O", 0.8453, 0.6815, 0.9656], ["O", 0.8294, 0.6797, 0.6066], ["Al", 0.3435, 0.512, 0.9438], ["O", 0.4967, 0.6513, 0.6526], ["O", 0.5482, 0.0767, 0.8638], ["O", 0.162, 0.8181, 0.6072], ["Sn", 0.9904, 0.8092, 0.938], ["O", 0.8337, 0.8556, 0.9194], ["O", 0.2489, 0.2282, 0.7978], ["O", 0.7271, 0.1136, 0.7622], ["O", 0.8228, 0.2579, 0.655], ["Sn", 0.3794, 0.7587, 0.7913], ["O", 0.1287, 0.5854, 0.7261], ["O", 0.399, 0.5935, 0.805], ["Sn", 0.1675, 0.1728, 0.9403], ["O", 0.1547, 0.3183, 0.6067], ["O", 0.6387, 0.8129, 0.6068], ["O", 0.6516, 0.301, 0.6077], ["Sn", 0.6848, 0.1984, 0.8934], ["O", 0.9754, 0.1246, 0.6554], ["O", 0.7941, 0.609, 0.8186], ["O", 0.1759, 0.3421, 0.9657], ["O", 0.6598, 0.521, 0.9153], ["Sn", 0.6393, 0.4287, 0.8366], ["Sn", 0.009, 0.9531, 0.6473], ["Al", 0.5803, 0.6447, 0.7884], ["O", 0.9989, 0.8455, 0.808], ["O", 0.6185, 0.2773, 0.8083], ["Al", 0.8163, 0.5269, 0.8981], ["O", 0.4605, 0.4109, 0.8532], ["O", 0.3256, 0.6759, 0.6071], ["O", 0.7251, 0.3916, 0.8704], ["Sn", 0.6543, 0.6988, 0.8997], ["O", 0.8473, 0.1826, 0.9653], ["O", 0.0028, 0.0066, 0.965], ["Sn", 0.8043, 0.0881, 0.6807], ["O", 0.1689, 0.9999, 0.9221], ["O", 0.9881, 0.5423, 0.6704], ["O", 0.8267, 0.3758, 0.917], ["O", 0.5163, 0.9112, 0.817], ["O", 0.3379, 0.1753, 0.6085], ["O", 0.0027, 0.996, 0.6079], ["O", 0.6465, 0.9886, 0.6512], ["Sn", 0.9787, 0.9075, 0.719], ["Sn", 0.4738, 0.8169, 0.6346], ["O", 0.5151, 0.4513, 0.7989], ["O", 0.9972, 0.1827, 0.9233], ["Sn", 0.6434, 0.5086, 0.7312], ["Al", 0.4341, 0.5176, 0.6794], ["Sn", 0.1016, 0.4679, 0.6936], ["O", 0.2702, 0.4249, 0.7012], ["O", 0.3928, 0.3378, 0.6676], ["Sn", 0.7156, 0.9759, 0.7929], ["O", 0.6598, 0.8233, 0.8669], ["O", 0.3905, 0.1371, 0.7114], ["Sn", 0.7791, 0.3084, 0.7811], ["O", 0.542, 0.1803, 0.6536], ["O", 0.3369, 0.84, 0.9101], ["Sn", 0.0027, 0.3058, 0.6313], ["O", 0.0035, 0.4998, 0.966], ["O", 0.7064, 0.7974, 0.8107], ["O", 0.3353, 0.1709, 0.9653], ["O", 0.1895, 0.5033, 0.9198], ["Sn", 0.2775, 0.236, 0.7073], ["O", 0.4897, 0.0006, 0.9656], ["O", 0.6606, 0.0913, 0.7065], ["O", 0.6385, 0.3282, 0.7543], ["Sn", 0.4959, 0.3182, 0.6327], ["Sn", 0.8, 0.0087, 0.9392], ["Sn", 0.931, 0.1642, 0.7439], ["Sn", 0.5786, 0.2058, 0.6945], ["Sn", 0.992, 0.3694, 0.9363], ["O", 0.16, 0.4679, 0.654], ["Sn", 0.3234, 0.3995, 0.8241], ["O", 0.0279, 0.7769, 0.6549], ["O", 0.52, 0.0004, 0.6077], ["O", 0.0092, 0.494, 0.609], ["Sn", 0.8461, 0.609, 0.6752], ["O", 0.0089, 0.844, 0.7567], ["O", 0.9046, 0.5373, 0.7739], ["Al", 0.6677, 0.1512, 0.6297], ["O", 0.502, 0.1805, 0.9176], ["O", 0.9649, 0.0183, 0.8457], ["O", 0.7137, 0.4188, 0.7015], ["O", 0.8235, 0.1744, 0.6061], ["Al", 0.0641, 0.5469, 0.7594], ["O", 0.6586, 0.3436, 0.9662], ["O", 0.9785, 0.6714, 0.9102], ["O", 0.1693, 0.8472, 0.9644], ["Sn", 0.9507, 0.1939, 0.8457], ["O", 0.4849, 0.4931, 0.9657], ["O", 0.3397, 0.6908, 0.8659], ["Sn", 0.672, 0.6736, 0.63]]}, "definitions": "The barrier for holes is the channel's valence edge less the insulator's, and that for electrons is the insulator's conduction edge less the channel's. By our own rule, the glass's valence edge passes over one filled level for every 20 anions, which in oxides usually puts it 0.2 to 0.7 eV under the highest, and with nitrogen can put it further. Its conduction edge passes over up to as many empty levels that are spread over fewer than ten atoms.", "run_times": ["r²SCAN and HSE06 on the channel's crystal (8 atoms): 8 s on 16 vCPUs (Intel Xeon).", "melt, quench and vibrations of the glass with PET-MAD, 6 runs (116 atoms): 1,803 to 2,078 s each on 4 vCPUs (AMD EPYC).", "r²SCAN relaxation of the glass in the DFT code, 6 runs (116 atoms): 131 to 1,586 s each on 16 vCPUs (AMD EPYC, Intel Xeon).", "levels of the glass in the DFT code, once with HSE06 and twice with dielectric-dependent PBE0, 6 runs (116 atoms): 427 to 1,094 s each on 16 vCPUs (AMD EPYC, Intel Xeon).", "melt and quench of the insulator on the channel with PET-MAD, 10 runs (296 atoms): 557 to 1,936 s each on 16 vCPUs (AMD EPYC, Intel Xeon).", "r²SCAN relaxation of the stack in the DFT code, 10 runs (392 atoms): 195 to 640 s each on 16 vCPUs (AMD EPYC, Intel Xeon)."]}